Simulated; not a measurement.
{"material": "amorphous Er₀.₇Al₀.₃O₀.₉₁N₀.₃₉ on monolayer WSe₂", "family": "amorphous insulators on monolayer channels", "design": {"channel": "WSe2", "host": "Er", "guest": "Al", "share": 0.3, "nitrogen": 0.3}, "what": "one periodic stack of amorphous Er₀.₇Al₀.₃O₀.₉₁N₀.₃₉ and monolayer WSe₂, with two interfaces", "formula": "Al17Er40W12H8N23O55Se24", "method": "A stack is periodic, with one perfect trigonal prismatic sheet of 12 formula units between the two faces of a film of the insulator. The film was melted and quenched alone by the learned potential PET-MAD, with every mass set to 25 u, and four hydrogens on each face, which extra anions balance (two H₂O in an oxide). Restraints kept it within 21 Å, the anions apart, and each hydrogen on an anion near its face. That potential, with D3's dispersion, laid the sheet on the film and set the stack's height. Then r²SCAN+rVV10 relaxed its atoms for up to about eight steps at Γ, and r²SCAN at one other k-point lined up the sheet and the film's middle by the potentials at their atoms. The insulator's edges are medians over 6 cells of the glass alone, which PET-MAD quenched and r²SCAN relaxed. They are from PBE0 with 1/ε∞ of exact exchange, in one snapshot of PET-MAD's zero-point and 300 K vibrations. The sheet is cut from the 2H crystal, as r²SCAN+rVV10 relaxes that. Its edges are the free sheet's in HSE06, each moved as spin–orbit coupling moves r²SCAN's. The code is our DFT code, but for the crystal, the spin–orbit shifts and the glass's ε∞, which are VASP's.", "check_against_measurements": {"summary": "This method failed its check, against 20 barriers for holes by photoemission on MoS₂ and WS₂ of one or more layers. A change of insulator was 1.31 eV off (root mean square), where 0.5 was allowed and predicting no change gives 1.28. The values were 1.0 eV off, and the worst, one each of TiO₂ and ZnO, 2.5 eV. Three changes of channel on silica were 0.95 eV off, against 0.57. Six conduction edges by internal photoemission were from 0.4 eV too low to 1.4 eV too high. These figures are from before hydrogen was tethered to the anions in the melt. The channel's gap, which the barrier for electrons subtracts, is unchecked, as are the density, the permittivity and the bonds.", "properties": {}}, "known_limit": "Where our DFT code holds a lanthanide's 4f shell in the core, it uses pslibrary's PAW files with an added f projector. That projector was set by agreement with VASP, so a repeat in VASP isn't wholly independent.", "caveats": ["The barriers rest on the dipoles of the film's faces, which the potential and the assumed amount of hydrogen set, and the standard errors leave that out. The potential feels no long-range field, and nothing keeps a film unpolarised. So a stack's barriers are for the film's middle, between faces whose own can differ by 2 eV. An insulator that is grown on a sheet may meet it quite differently, and its screening of the sheet's gap isn't included.", "A stack has a gap if r²SCAN gives it over 0.3 eV at its one k-point. The others are averaged in, and the mean is unsound if they are the majority.", "The learned potential treated Er as Y. DFT has Er with its 4f shell in the core, so the edges leave out any 4f levels.", "By our own rule, a cell is partly crystallised if its cations' strongest Bragg peak is over half a perfect crystal's. Glassy ones have 0.15 to 0.4 of it, and some lie between.", "The hybrid's gaps of these glasses can miss those of real films by about 2 eV either way. Silica's is 9.9 eV against a measured 8.9 (Afanas'ev and Stesmans, 2000).", "The quick quench leaves defects in some films, such as molecules of water, or silicon with under four anions."], "this_stack": {"electron_barrier_ev": 2.209, "hole_barrier_ev": 0.071, "r2scan_gap_at_one_k_point_ev": 0.364}, "mean_of_all_stacks": {"electron_barrier_ev": 2.279, "hole_barrier_ev": 0.004, "percent_with_a_gap": 87.5}, "partly_crystallised": false, "strongest_bragg_peak_of_the_cations": 0.214, "closest_pair_across_without_hydrogen": {"atoms": "Se–N", "angstrom": 3.03}, "hydrogens_on_no_anion": 0, "oxygens_with_two_or_more_hydrogens": 0, "quench_ps": 14.4, "structure_from_learned_potential": {"lattice_angstrom": [[11.424, 0.0, 0.0], [-5.712, 9.894, 0.0], [0.0, 0.0, 25.698]], "sites_fractional": [["W", 0.1484, 0.6573, 0.0638], ["Se", 0.8141, 0.3214, 0.0004], ["Se", 0.8135, 0.323, 0.1281], ["W", 0.3126, 0.9911, 0.0662], ["Se", 0.98, 0.6569, 0.9993], ["Se", 0.978, 0.6557, 0.1264], ["W", 0.1475, 0.1576, 0.0671], ["Se", 0.8118, 0.8235, 0.0002], ["Se", 0.8141, 0.8253, 0.1295], ["W", 0.3132, 0.4893, 0.0668], ["Se", 0.9843, 0.1585, 0.0011], ["Se", 0.9793, 0.158, 0.1304], ["W", 0.481, 0.8243, 0.0652], ["Se", 0.1499, 0.4905, 0.9999], ["Se", 0.1472, 0.4932, 0.1297], ["W", 0.4803, 0.3233, 0.0668], ["Se", 0.1481, 0.9931, 0.0009], ["Se", 0.1439, 0.9877, 0.1311], ["W", 0.6476, 0.6556, 0.0659], ["Se", 0.3139, 0.323, 0.0018], ["Se", 0.3143, 0.3241, 0.1325], ["W", 0.8148, 0.9925, 0.0649], ["Se", 0.4794, 0.6529, 0.0031], ["Se", 0.4817, 0.6592, 0.1301], ["W", 0.6442, 0.1559, 0.065], ["Se", 0.3151, 0.8259, 0.0003], ["Se", 0.3138, 0.8234, 0.1292], ["W", 0.811, 0.489, 0.0637], ["Se", 0.4776, 0.1567, 0.0014], ["Se", 0.48, 0.156, 0.1313], ["W", 0.9799, 0.8251, 0.0643], ["Se", 0.6439, 0.4879, 0.0002], ["Se", 0.6489, 0.4903, 0.1309], ["W", 0.9838, 0.3248, 0.0651], ["Se", 0.6467, 0.9906, 0.0002], ["Se", 0.6473, 0.9916, 0.1292], ["O", 0.5069, 0.8096, 0.702], ["Er", 0.4159, 0.3517, 0.2635], ["O", 0.5396, 0.3387, 0.4475], ["O", 0.2153, 0.7545, 0.6398], ["Er", 0.4262, 0.1083, 0.4515], ["O", 0.9455, 0.306, 0.5155], ["Er", 0.5897, 0.0123, 0.7452], ["N", 0.2589, 0.5373, 0.6959], ["Er", 0.7498, 0.8735, 0.8744], ["Er", 0.0292, 0.9611, 0.6722], ["O", 0.5198, 0.3201, 0.3321], ["O", 0.2559, 0.9043, 0.4711], ["O", 0.0985, 0.288, 0.4258], ["O", 0.8754, 0.3335, 0.4073], ["Er", 0.1795, 0.3928, 0.5052], ["Al", 0.2603, 0.908, 0.6758], ["Er", 0.8074, 0.616, 0.4647], ["O", 0.8326, 0.8, 0.7137], ["Er", 0.9022, 0.9545, 0.5374], ["Al", 0.3969, 0.6657, 0.7424], ["N", 0.3274, 0.7019, 0.802], ["Er", 0.932, 0.4818, 0.2255], ["Er", 0.1081, 0.5719, 0.4049], ["Er", 0.7543, 0.8425, 0.4027], ["O", 0.943, 0.2438, 0.8031], ["O", 0.7458, 0.1704, 0.2876], ["O", 0.1292, 0.4715, 0.5921], ["O", 0.6634, 0.8792, 0.2346], ["Al", 0.2096, 0.7431, 0.2897], ["O", 0.6531, 0.2339, 0.5979], ["Al", 0.6388, 0.0327, 0.4258], ["O", 0.9053, 0.403, 0.8745], ["O", 0.1165, 0.6932, 0.2293], ["Er", 0.5876, 0.9614, 0.3041], ["Er", 0.9048, 0.7592, 0.7941], ["Er", 0.0793, 0.4993, 0.8197], ["Al", 0.6546, 0.743, 0.2703], ["Al", 0.4798, 0.8481, 0.8388], ["O", 0.0087, 0.7291, 0.539], ["O", 0.912, 0.05, 0.253], ["N", 0.8903, 0.8496, 0.4658], ["O", 0.3892, 0.4344, 0.3891], ["O", 0.8672, 0.0932, 0.8937], ["O", 0.267, 0.3921, 0.2969], ["Er", 0.599, 0.3443, 0.5356], ["Er", 0.6039, 0.0433, 0.5574], ["N", 0.7454, 0.5366, 0.7634], ["N", 0.4613, 0.3587, 0.6088], ["O", 0.7128, 0.6869, 0.8385], ["O", 0.3731, 0.2319, 0.7289], ["Al", 0.8638, 0.678, 0.5813], ["O", 0.7728, 0.0216, 0.5804], ["Er", 0.3954, 0.6004, 0.342], ["O", 0.0892, 0.1323, 0.7517], ["O", 0.3342, 0.6705, 0.4064], ["O", 0.6844, 0.3496, 0.6907], ["O", 0.6085, 0.7884, 0.3309], ["O", 0.7761, 0.0516, 0.702], ["N", 0.6464, 0.1415, 0.4802], ["Er", 0.7036, 0.8544, 0.6621], ["O", 0.4146, 0.844, 0.558], ["Al", 0.6122, 0.5424, 0.8], ["O", 0.1876, 0.3959, 0.8543], ["Er", 0.3769, 0.428, 0.697], ["Al", 0.543, 0.4338, 0.3924], ["O", 0.9466, 0.9364, 0.8385], ["Er", 0.082, 0.8853, 0.4252], ["O", 0.8261, 0.4722, 0.2951], ["O", 0.3782, 0.8794, 0.2836], ["O", 0.6777, 0.2366, 0.782], ["N", 0.0081, 0.3522, 0.2364], ["N", 0.1592, 0.9155, 0.7323], ["N", 0.2303, 0.0105, 0.6253], ["O", 0.2609, 0.0912, 0.3957], ["Al", 0.7829, 0.3639, 0.6365], ["N", 0.8074, 0.4417, 0.5026], ["Er", 0.0514, 0.1576, 0.8442], ["Al", 0.523, 0.5382, 0.5802], ["Er", 0.7052, 0.2904, 0.3447], ["Er", 0.2422, 0.8673, 0.8079], ["N", 0.1821, 0.5828, 0.317], ["N", 0.4779, 0.5622, 0.7642], ["Al", 0.9423, 0.2255, 0.3937], ["Al", 0.222, 0.0964, 0.7579], ["Er", 0.4031, 0.7191, 0.4855], ["O", 0.0794, 0.1714, 0.6454], ["N", 0.5181, 0.5753, 0.2572], ["Er", 0.2152, 0.2483, 0.3671], ["N", 0.9853, 0.6676, 0.4082], ["N", 0.8723, 0.547, 0.6235], ["Er", 0.0305, 0.9656, 0.2772], ["Al", 0.907, 0.1937, 0.2696], ["Er", 0.8755, 0.6605, 0.3378], ["O", 0.1406, 0.8445, 0.3151], ["Er", 0.0012, 0.5313, 0.5438], ["O", 0.8198, 0.7519, 0.2601], ["Er", 0.3585, 0.6575, 0.6188], ["O", 0.6173, 0.2406, 0.8954], ["O", 0.0913, 0.1732, 0.5361], ["N", 0.8744, 0.831, 0.608], ["O", 0.2582, 0.0888, 0.8236], ["O", 0.9066, 0.3224, 0.6539], ["Al", 0.7752, 0.3977, 0.753], ["O", 0.3986, 0.1302, 0.5351], ["O", 0.4367, 0.0077, 0.6891], ["O", 0.6559, 0.9396, 0.8147], ["O", 0.0133, 0.2547, 0.3298], ["N", 0.547, 0.6273, 0.6428], ["N", 0.6938, 0.6022, 0.3883], ["Er", 0.4823, 0.2096, 0.828], ["Er", 0.4795, 0.2037, 0.6627], ["N", 0.0481, 0.6918, 0.8363], ["O", 0.6002, 0.8725, 0.4517], ["Er", 0.2356, 0.8821, 0.5571], ["N", 0.4598, 0.9966, 0.8258], ["Er", 0.3414, 0.0354, 0.3276], ["Al", 0.8126, 0.3, 0.4764], ["O", 0.797, 0.0654, 0.3956], ["Er", 0.9665, 0.2298, 0.5942], ["O", 0.5014, 0.4126, 0.8436], ["Al", 0.1262, 0.4164, 0.2894], ["O", 0.6877, 0.5796, 0.5489], ["O", 0.9533, 0.4554, 0.7455], ["N", 0.3956, 0.5532, 0.5381], ["O", 0.9409, 0.8944, 0.352], ["N", 0.5379, 0.0659, 0.3731], ["Er", 0.9658, 0.2202, 0.7227], ["Er", 0.7619, 0.1813, 0.8554], ["O", 0.243, 0.1387, 0.2876], ["Er", 0.0717, 0.5446, 0.6728], ["Er", 0.7264, 0.5898, 0.682], ["O", 0.1653, 0.5737, 0.4873], ["Er", 0.2597, 0.1877, 0.5826], ["Er", 0.3951, 0.5396, 0.8501], ["N", 0.5083, 0.7558, 0.8922], ["H", 0.1678, 0.7394, 0.1985], ["H", 0.7621, 0.9492, 0.2324], ["H", 0.8091, 0.7122, 0.2258], ["H", 0.4587, 0.5833, 0.2288], ["H", 0.0203, 0.6855, 0.8746], ["H", 0.6505, 0.3285, 0.9106], ["H", 0.4593, 0.7566, 0.925], ["H", 0.8737, 0.4633, 0.8846]]}, "structure_after_r2scan": {"lattice_angstrom": [[11.424, 0.0, 0.0], [-5.712, 9.894, 0.0], [0.0, 0.0, 25.698]], "sites_fractional": [["W", 0.1199, 0.6728, 0.0637], ["Se", 0.7866, 0.3383, 0.9998], ["Se", 0.7862, 0.3393, 0.1293], ["W", 0.2856, 0.0067, 0.0648], ["Se", 0.9524, 0.6724, 0.9988], ["Se", 0.9515, 0.6722, 0.1285], ["W", 0.1183, 0.1723, 0.0656], ["Se", 0.7845, 0.8392, 0.999], ["Se", 0.7874, 0.8408, 0.1289], ["W", 0.2857, 0.5055, 0.0663], ["Se", 0.9544, 0.174, 0.9991], ["Se", 0.952, 0.1731, 0.1302], ["W", 0.4544, 0.8399, 0.0649], ["Se", 0.1211, 0.5057, 0.9993], ["Se", 0.1192, 0.5077, 0.1296], ["W", 0.4532, 0.3392, 0.0653], ["Se", 0.1197, 0.0075, 0.9994], ["Se", 0.118, 0.0045, 0.1303], ["W", 0.6199, 0.6716, 0.0653], ["Se", 0.2858, 0.3394, 0.0007], ["Se", 0.2861, 0.3384, 0.1311], ["W", 0.7867, 0.008, 0.0641], ["Se", 0.4522, 0.6699, 0.0019], ["Se", 0.4541, 0.6737, 0.1306], ["W", 0.6182, 0.1711, 0.0645], ["Se", 0.2877, 0.8405, 0.9992], ["Se", 0.2867, 0.8399, 0.1287], ["W", 0.785, 0.5057, 0.064], ["Se", 0.4522, 0.1726, 0.9997], ["Se", 0.4525, 0.172, 0.1302], ["W", 0.9528, 0.8401, 0.0639], ["Se", 0.6182, 0.505, 0.9992], ["Se", 0.6205, 0.5056, 0.1302], ["W", 0.9546, 0.3395, 0.0647], ["Se", 0.6192, 0.0059, 0.9986], ["Se", 0.6203, 0.0065, 0.1297], ["O", 0.4988, 0.7927, 0.6988], ["Er", 0.4374, 0.372, 0.2852], ["O", 0.533, 0.3345, 0.4523], ["O", 0.2217, 0.7402, 0.6376], ["Er", 0.4398, 0.111, 0.4522], ["O", 0.9634, 0.3192, 0.5128], ["Er", 0.5787, 0.9961, 0.7396], ["N", 0.2668, 0.5233, 0.6925], ["Er", 0.743, 0.8624, 0.8662], ["Er", 0.0306, 0.9448, 0.6708], ["O", 0.5554, 0.3168, 0.3374], ["O", 0.2619, 0.9154, 0.4715], ["O", 0.1176, 0.297, 0.4298], ["O", 0.8949, 0.3417, 0.4082], ["Er", 0.1965, 0.4095, 0.5114], ["Al", 0.2658, 0.9005, 0.6694], ["Er", 0.8355, 0.6319, 0.4689], ["O", 0.8397, 0.7855, 0.7168], ["Er", 0.9241, 0.9586, 0.5448], ["Al", 0.3923, 0.6506, 0.7416], ["N", 0.3171, 0.6886, 0.7987], ["Er", 0.936, 0.4852, 0.2289], ["Er", 0.1123, 0.5674, 0.4137], ["Er", 0.7694, 0.8484, 0.4079], ["O", 0.9293, 0.2173, 0.7956], ["O", 0.7574, 0.1669, 0.2885], ["O", 0.1305, 0.4604, 0.5908], ["O", 0.6803, 0.8881, 0.2382], ["Al", 0.2179, 0.7528, 0.2954], ["O", 0.6681, 0.2356, 0.596], ["Al", 0.6501, 0.0326, 0.4267], ["O", 0.8976, 0.3843, 0.865], ["O", 0.116, 0.691, 0.2358], ["Er", 0.5955, 0.9626, 0.3057], ["Er", 0.9003, 0.7408, 0.7962], ["Er", 0.0795, 0.4942, 0.815], ["Al", 0.669, 0.7501, 0.2739], ["Al", 0.473, 0.8329, 0.8336], ["O", 0.0077, 0.7222, 0.5392], ["O", 0.935, 0.0596, 0.2544], ["N", 0.9093, 0.8642, 0.4695], ["O", 0.4239, 0.4284, 0.3703], ["O", 0.8591, 0.0777, 0.8887], ["O", 0.2737, 0.4089, 0.3017], ["Er", 0.6144, 0.3461, 0.5345], ["Er", 0.6117, 0.0457, 0.5565], ["N", 0.7413, 0.5206, 0.7644], ["N", 0.4645, 0.3457, 0.6063], ["O", 0.7163, 0.6711, 0.8409], ["O", 0.3817, 0.2252, 0.7259], ["Al", 0.8657, 0.6705, 0.5831], ["O", 0.7907, 0.0349, 0.5665], ["Er", 0.4023, 0.6066, 0.3466], ["O", 0.0931, 0.1224, 0.7477], ["O", 0.3285, 0.6045, 0.4198], ["O", 0.6918, 0.3486, 0.6884], ["O", 0.6158, 0.791, 0.334], ["O", 0.7598, 0.0303, 0.6999], ["N", 0.6578, 0.1451, 0.4794], ["Er", 0.7069, 0.8313, 0.6699], ["O", 0.4277, 0.8451, 0.5575], ["Al", 0.6104, 0.5295, 0.8015], ["O", 0.1785, 0.3813, 0.8477], ["Er", 0.3935, 0.4269, 0.6967], ["Al", 0.5699, 0.4336, 0.3957], ["O", 0.9401, 0.9251, 0.8327], ["Er", 0.0943, 0.8969, 0.4251], ["O", 0.8421, 0.4786, 0.2992], ["O", 0.3882, 0.8864, 0.2867], ["O", 0.6722, 0.2198, 0.7761], ["N", 0.0171, 0.3641, 0.2421], ["N", 0.1741, 0.9121, 0.7276], ["N", 0.219, 0.9892, 0.6171], ["O", 0.2753, 0.1009, 0.3969], ["Al", 0.7942, 0.3588, 0.6365], ["N", 0.8193, 0.4462, 0.4997], ["Er", 0.0421, 0.1448, 0.8361], ["Al", 0.5304, 0.5295, 0.5837], ["Er", 0.7296, 0.2885, 0.3458], ["Er", 0.2395, 0.8599, 0.8047], ["N", 0.1939, 0.5974, 0.3264], ["N", 0.4779, 0.5549, 0.7663], ["Al", 0.9592, 0.2295, 0.3988], ["Al", 0.228, 0.0891, 0.7539], ["Er", 0.4189, 0.7169, 0.4901], ["O", 0.0278, 0.122, 0.644], ["N", 0.5387, 0.5818, 0.258], ["Er", 0.2241, 0.2551, 0.3707], ["N", 0.0053, 0.6791, 0.4104], ["N", 0.8844, 0.5413, 0.6232], ["Er", 0.0459, 0.9738, 0.2846], ["Al", 0.9234, 0.1987, 0.2728], ["Er", 0.8884, 0.6644, 0.3426], ["O", 0.1566, 0.8626, 0.3178], ["Er", 0.0046, 0.5281, 0.5466], ["O", 0.8379, 0.7618, 0.2662], ["Er", 0.3746, 0.6619, 0.6224], ["O", 0.6135, 0.2193, 0.8903], ["O", 0.1175, 0.1933, 0.54], ["N", 0.8669, 0.8167, 0.6112], ["O", 0.2616, 0.0769, 0.8195], ["O", 0.9136, 0.3114, 0.6537], ["Al", 0.7773, 0.386, 0.752], ["O", 0.4251, 0.1277, 0.5352], ["O", 0.4447, 0.0036, 0.6779], ["O", 0.6485, 0.921, 0.8078], ["O", 0.0253, 0.259, 0.334], ["N", 0.559, 0.6091, 0.6489], ["N", 0.7146, 0.607, 0.394], ["Er", 0.482, 0.1962, 0.8231], ["Er", 0.4922, 0.2044, 0.6607], ["N", 0.0505, 0.6832, 0.8352], ["O", 0.6004, 0.8661, 0.4477], ["Er", 0.2379, 0.8603, 0.5528], ["N", 0.458, 0.9843, 0.821], ["Er", 0.3596, 0.0493, 0.3303], ["Al", 0.8242, 0.3026, 0.4762], ["O", 0.8134, 0.0693, 0.4002], ["Er", 0.9736, 0.2287, 0.5898], ["O", 0.4942, 0.3966, 0.8431], ["Al", 0.1338, 0.4305, 0.2958], ["O", 0.6939, 0.5714, 0.5508], ["O", 0.9571, 0.4528, 0.743], ["N", 0.4102, 0.5619, 0.5446], ["O", 0.9517, 0.901, 0.3565], ["N", 0.5516, 0.0664, 0.3741], ["Er", 0.9545, 0.1899, 0.7157], ["Er", 0.7559, 0.1634, 0.8475], ["O", 0.2598, 0.1537, 0.2937], ["Er", 0.0827, 0.5302, 0.6709], ["Er", 0.7397, 0.579, 0.6826], ["O", 0.1834, 0.6059, 0.4966], ["Er", 0.2814, 0.1735, 0.5733], ["Er", 0.3868, 0.5194, 0.8467], ["N", 0.504, 0.7407, 0.8872], ["H", 0.1585, 0.7459, 0.2054], ["H", 0.7788, 0.9571, 0.2356], ["H", 0.8273, 0.7127, 0.2342], ["H", 0.4805, 0.5852, 0.2283], ["H", 0.0138, 0.6666, 0.8725], ["H", 0.6497, 0.3083, 0.905], ["H", 0.4444, 0.7373, 0.9172], ["H", 0.8623, 0.4408, 0.8763]]}, "definitions": "The barrier for holes is the channel's valence edge less the insulator's, and that for electrons is the insulator's conduction edge less the channel's. By our own rule, the glass's valence edge passes over one filled level for every 20 anions, which in oxides usually puts it 0.2 to 0.7 eV under the highest, and with nitrogen can put it further. Its conduction edge passes over up to as many empty levels that are spread over fewer than ten atoms.", "run_times": ["r²SCAN and HSE06 on the channel in our DFT code, 2 runs (3 to 12 atoms): 24 to 45 s each on 16 vCPUs (AMD EPYC, Intel Xeon).", "melt, quench and vibrations of the glass with PET-MAD, 6 runs (106 atoms): 1,478 to 2,058 s each on 4 vCPUs (AMD EPYC).", "r²SCAN relaxation of the glass in our DFT code, 6 runs (106 atoms): 102 to 420 s each on 16 vCPUs (AMD EPYC).", "levels of the glass in our DFT code, once with HSE06 and twice with dielectric-dependent PBE0, 6 runs (106 atoms): 199 to 638 s each on 16 vCPUs (AMD EPYC, Intel Xeon).", "melt and quench of the film with PET-MAD, 16 runs (143 atoms): 1,095 to 1,635 s each on 4 vCPUs (AMD EPYC, Intel Xeon).", "relaxation of the sheet on the film with PET-MAD and D3, 16 runs (179 atoms): 256 to 771 s each on 4 vCPUs (AMD EPYC, Intel Xeon).", "r²SCAN+rVV10 relaxation of the stack in our DFT code, 16 runs (179 atoms): 114 to 290 s each on 16 vCPUs (AMD EPYC, Intel Xeon)."]}